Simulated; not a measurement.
{"formula": "Mg2PaNpO8", "space_group": "Cmmm", "property": "refractive index and optical absorption", "method": {"name": "r²SCAN by independent particles, moved to HSE06's gap, without excitons, local fields, phonons or spin–orbit coupling", "program": "dft", "known_error": "In our tests on 54 crystals with direct gaps over 1.2 eV, it missed the refractive index measured below the gap by 3% on average, while Abbe numbers were about a quarter too high, and absorption near the edge was often only half the measured."}, "notes": ["The onsets share the error of HSE06's gap. In our three tests on gaps that end in an empty f level, HSE06 without spin–orbit coupling lay 0 to 1.1 eV above the measured optical gap.", "Coordinates of k are in the reciprocal axes of the conventional cell.", "The remaining notes are on the crystal's structure and ground state.", "Few compounds of Pa have been made, so a missing competing phase is likelier than usual.", "Where empty 5f levels set the gap, that in r²SCAN can be far narrower than a hybrid functional's, and we haven't tested it against measurement.", "With spin–orbit coupling a gap in r²SCAN is usually too narrow, so it needn't be nearer the real one than the gap without."], "caution": "Some of these results are doubtful; see the notes after them.", "structure": {"cell": {"a": 6.605, "b": 6.609, "c": 6.99}, "sites": [["Mg", "4k", 0, 0, 0.2409], ["Pa", "2b", 0.5, 0, 0], ["Np", "2c", 0.5, 0, 0.5], ["O", "4g", 0.1945, 0, 0], ["O", "4h", 0.211, 0, 0.5], ["O", "8n", 0, 0.3055, 0.2682]], "relaxed_in": "r²SCAN", "starting_structure": "a calculated one from the Alexandria database"}, "values": {"refractive_index_at_long_wavelengths": 2.12, "electronic_permittivity": 4.48, "refractive_index_at_589_nm": 2.21, "refractive_index_at_589_nm_by_polarisation": {"along a": 2.25, "along b": 2.02, "along c": 2.34}, "birefringence_at_long_wavelengths": 0.262, "birefringence_at_589_nm": 0.313, "abbe_number": null, "onset_of_direct_absorption_at_1_per_μm_eV": 2.4, "onset_above_band_gap_eV": 0.15, "onset_of_direct_absorption_at_10_per_μm_eV": 3.81, "direct_absorption_at_589_nm_per_μm": 0, "efficiency_of_an_ideal_solar_cell_0.5_μm_thick_by_direct_absorption_percent": 8.0}, "ground_state": {"method": "r²SCAN", "program": "dft", "energy_above_hull_meV_per_atom": 58, "magnetic_order": "none"}, "notes_on_the_results": {"notes": ["Every transition is moved up by 1.61 eV, which makes the least direct gap 2.28 eV, as in HSE06. The band gap in HSE06 is 2.24 eV, and without phonons nothing is absorbed between the two.", "The transition across r²SCAN's least direct gap, at the zone-boundary point k = (0, 1, 0), is forbidden or nearly so: its Kane energy 2|p|²/m is under 0.01 eV. No transition at that point up to 3.0 eV higher has a mean Kane energy of 1 eV.", "Some polarisation reaches 1 per μm at 2.32 eV, but from 2.53 to 3.02 eV none does, and only at 3.13 eV do they all. By axis, it is first reached at 3.13 eV along a, 3.05 eV along b and 2.32 eV along c. In between, the strongest absorption falls back to 0.43 per μm, at 2.85 eV.", "Up to 9 eV, the mean ε₂, smoothed by 0.1 eV, has peaks of 2.9 at 4.1 eV, 3.7 at 5.9 eV, 3.3 at 6.6 eV and 4.8 at 8.3 eV.", "The mean index rises by 0.0558 from 656 to 486 nm, for an Abbe number of 21.6, which doesn't count, since the crystal absorbs at or near those wavelengths.", "Sunlight (AM1.5G) offers 9.9 mA/cm² above the band gap of 2.24 eV, of which a film 500 nm thick on a mirror, with no reflection at its front, absorbs 4.5. With only the radiative loss of a perfect absorber with that gap, a film's efficiency would be 8.0%. That is as uncertain as the absorption near the edge.", "The shift exceeds the gap that it corrects, so the strength of the absorption near the edge is uncertain. With an empty 5f shell, the real absorption can begin far under HSE06's gap. UO₃'s begins about 1 eV under it (Wei et al., Chem. Sci. 16, 6744, 2025), and uranyl salts absorb from 2.5 eV (Skrodzki et al., Sci. Rep. 8, 11629, 2018), though our HSE06 gives UO₂F₂ a gap of 5.0 eV. If p, d or f levels of Pa and Np form a band edge, spin–orbit coupling mixes them, which can brighten a weak or forbidden transition, though not one that parity forbids, and can shrink the spread between polarisations. r²SCAN misplaces the f levels of Pa and Np, so the transitions from or to them are unreliable.", "Spin–orbit coupling, which is left out, narrows the least direct gap by 0.25 eV, and may move the onsets by as much. The absorption at 589 nm could then be much stronger.", "A weaker band lies below the main absorption, and the onset at 1 per μm may be either's."]}, "run_times": {"this_property": ["HSE06 single point with band energies (12 atoms, 108 k-points, bands at 4 k-points): 52 s on 16 vCPUs (AMD EPYC).", "r²SCAN single point with independent-particle optics, 2 runs (12 atoms, 216 k-points): 13 s (1 k-point for the optics, 40 empty bands) and 8.4 min (59 empty bands, k·p interpolation between the k-points) on 4 vCPUs.", "Together these used 48 vCPU-minutes."]}}